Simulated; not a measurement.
{"title": "SiH₂ leaving (*Si)SiH₂F, on Si(111), with one H on each top Si atom", "sort": "elimination of a divalent product", "process": "chemical etching, by neutral molecules or atoms in a vacuum, with no ions, light or solvent", "equation": "(*Si)SiH₂F → *SiF + SiH₂(g)", "notation": "A star marks an atom that is bound to the rest of the solid, a dot a dangling bond, and (g) one molecule or atom in the gas.", "surface": "Si(111), with one H on each top Si atom. In place of one H, a further Si atom with H, H and F was bound to the surface.", "series": [{"series": "A surface atom hands back one end group and leaves with two (the surface: Si(111), with one H on each top Si atom; the site: 1; the atom's end groups: H₂F; the atom's bonds to the solid: 1; the added atom: Si)", "what_changes": "the group that moves", "here": "F"}, {"series": "A surface atom hands back one end group and leaves with two (the surface: Si(111), with one H on each top Si atom; the site: 1; the atom's bonds to the solid: 1; the added atom: Si; the group that moves: F)", "what_changes": "the atom's end groups", "here": "H₂F"}, {"series": "A surface atom hands back one end group and leaves with two (the surface: Si(111), with one H on each top Si atom; the site: 1; the atom's end groups: H₂X; the atom's bonds to the solid: 1; the added atom: Si; the group that moves: X)", "what_changes": "the halogen X", "here": "F"}], "method": {"slab": "The slab was cut from the bulk crystal, with 3 bilayers and an H-capped back. The lowest bilayer and its H are held. For this record DFT relaxed all but the 27 held atoms of the slab's 75 (Si₅₅H₁₉F), in a periodic cell of 11.53 by 11.53 Å at 120° (1.15 nm²) that is 25 Å high.", "dft": "Plane-wave PAW DFT, with a cutoff of 570 eV (around which the plane waves fade out), a 2×2 mesh of k-points shifted from Γ by 0.5 and 0.5 of a step, Gaussian smearing of 0.01 eV and a dipole correction. Each gas is one molecule in a box, at the same cutoff. Structures were converged on r²SCAN+rVV10's own forces, to 0.03 eV/Å unless a doubt says otherwise, by our optimiser, in which a learned potential only chooses the next point. Each energy is then a single point with a search for lower electronic states, magnetic ones included. The values in HSE06-D3(BJ), rev-vdW-DF2, RPBE and ωB97M-V are such single points on r²SCAN+rVV10's structures, and not those methods' own minima or saddles. RPBE has no dispersion term, so can put a state that dispersion binds, as it does a large adsorbed molecule, far too high.", "search": "Paths were searched with the potential PET-MAD (PET-MAD-S 1.6, learned from r²SCAN without spin), with D3(BJ) added. From 1 choice of reacting atoms it relaxed 131 poses with the bonds half made, tried to climb from 15 of them to saddles, and drove the bonds from 10 other starts, and found 23 paths, repeats included. 3 of the lowest paths were then tried in DFT. The record gives the lowest, preferring those without side reactions. Each saddle has a negative curvature in DFT, and was followed down on both sides. A lower path, or another reaction altogether, may exist. Beside those counts, a second search from 28 new starts, with another learned potential, offered DFT two further paths. The lowest product was also sought by a second search, from new starts.", "clusters": "A value “on a cluster” is the slab's in ωB97M-V, plus the named method's less ωB97M-V's on H11FSi5, which is cut from each structure around the reacting atoms, with H on its 9 cut bonds. A gas is its own cluster. Those runs are the DFT code's, all-electron and scalar-relativistic, with the functionals in x2c-TZVPPall with added diffuse functions, and with no counterpoise correction. CCSD(T) is on restricted Hartree–Fock orbitals, with a frozen core and frozen natural orbitals, in x2c-TZVPPall, and MP2 adds the step to x2c-QZVPPall with diffuse functions, without extrapolating. Whatever the cluster leaves out, such as most of a molecule's binding by dispersion, stays the hybrid's. As a test of the cut, the change from r²SCAN+rVV10 to ωB97M-V in the reaction energy differs by 0.08 eV between cluster and slab, or 3% of that value.", "zero_point_terms": "They are harmonic, from the vibrations of 8 atoms at and around the reacting bonds, with all the others held.", "warnings": "The optimiser's points go through the program's interface for dynamics, which can warn of a trajectory's energy whenever the search jumps to an unrelated structure. A real change of electronic state at a given structure shows against its single point, and is then listed as a doubt."}, "known_errors": ["Against seven measured activation energies of eliminations from silanes, halodisilanes and germanes in the gas, r²SCAN+rVV10 with zero-point terms was off by 0.18 eV on average (8%), and missed our mark on the changes between like reactions (0.28 eV off, or about 100% of their mean size). On those molecules ωB97M-V (7%) and CCSD(T) (5%) met our marks. Taking SiF₂, SiCl₂, GeCl₂ or GeBr₂ out of a whole dimer on a perfect (100) terrace needed about twice the energy that their measured desorption temperatures imply (2.1 eV or 93% more, for an assumed prefactor of 10¹⁴ per second), which missed our mark, so a real face probably loses them by another route.", "In a random 44 steps with a whole barrier, a harder search from another seed moved that by a mean 0.04 eV (3%), and lowered no highest saddle by over 0.05 eV, but in two it found only a barrier 0.3 or 0.5 eV (5 or 48%) higher. Of eight with a partial or stray path, it lowered one by 1.05 eV (75% of those barriers' mean). Of 11 with no barrier, it gave a saddle in one. ", "Energies are electronic ones, extrapolated to no smearing, with no zero-point, thermal or entropy terms and no spin–orbit coupling. They hold for this slab and coverage, and the slab's size wasn't varied for this case."], "doubts": ["Some of these results are doubtful; see the notes after them."], "reacting_bonds": {"mechanism_searched": "The reacting Si atom hands F to the Si atom below it, and leaves.", "site_and_mechanism": "directly", "bonds_to_form": ["Si46–F75"], "bonds_to_break": ["Si72–F75", "Si72–Si46"]}, "outcome": "One saddle was found on the path. After that the new bonds are made, but what leaves had to be dragged off, and fell back when it was let go, so the path's end is no minimum. The path's end lies 0.39 eV above the saddle, so the whole step needs more than its barrier. The step's largest rise is from the surface before the step to the products apart.", "values": [{"quantity": "barrier, for a part of the step", "definition": "The energy of the saddle less that of the surface before the step.", "eV": {"r²SCAN+rVV10": 2.56, "CCSD(T) on a cluster": 2.64, "HSE06-D3(BJ)": 2.59, "rev-vdW-DF2": 2.34, "RPBE": 2.46, "ωB97M-V": 2.46}, "agreement": "The slab's 4 methods with dispersion span 0.25 eV, or 10% of r²SCAN+rVV10's value.", "zero_point_term_to_add_eV": {"r²SCAN+rVV10": -0.08}}, {"quantity": "largest rise", "definition": "Each method's own largest rise from one state to a later one, between the reactants and the products, among the states that it calculated. In r²SCAN+rVV10 it's from the surface before the step to the products apart.", "eV": {"r²SCAN+rVV10": 3.08, "CCSD(T) on a cluster": 2.89, "HSE06-D3(BJ)": 3.16, "rev-vdW-DF2": 2.83, "RPBE": 2.5, "ωB97M-V": 2.81}, "agreement": "The slab's 4 methods with dispersion span 0.35 eV, or 11% of r²SCAN+rVV10's value.", "zero_point_term_to_add_eV": {"r²SCAN+rVV10": -0.17}}, {"quantity": "reaction energy", "definition": "The energy of the products apart less that of the surface before the step. It's negative where the step releases energy. The surface after is the lowest of 2 relaxed forms.", "eV": {"r²SCAN+rVV10": 3.08, "CCSD(T) on a cluster": 2.89, "HSE06-D3(BJ)": 3.16, "rev-vdW-DF2": 2.83, "RPBE": 2.5, "ωB97M-V": 2.81}, "agreement": "The slab's 4 methods with dispersion agree on the sign, and span 0.35 eV, or 11% of r²SCAN+rVV10's value. RPBE, without dispersion, has the same sign as r²SCAN+rVV10.", "zero_point_term_to_add_eV": {"r²SCAN+rVV10": -0.17}}], "notes": ["Where two minima follow each other on the path, the saddle between them wasn't located. They can differ in conformation or in bonding.", "A separate search over sites and conformers found no product of this equation alone that lies more than 0.05 eV below this path's.", "No rate is given, since the barrier or the vibrations that were calculated don't support one."], "states": {"about": "All of these are r²SCAN+rVV10's, unless a key names another method. An atom's number is its place in the cell, and a bonded neighbour is any atom within about 1.3 times the sum of the covalent radii, which at a saddle can be a mere contact. Energies count from the surface before the step, with any arriving gas far away. An imaginary wavenumber is from DFT's curvature along a direction that the optimiser's model gave, so its size is a lower limit. Stiff vibrations are the harmonic ones above 1300 cm⁻¹, of the atoms around the reacting bonds alone. Bader's charges are left out where their basins were doubtful, and on a slab with covalent bonds between like atoms, where their signs can mislead. Löwdin's are on another scale, and are too positive by the electrons that their orbitals miss, as their mean shows. A slab's gap and edges are those of the whole thin slab at its k-points, surface states and underside included, so they aren't the material's own. Those points omit Γ, so they can overstate even the slab's gap, and serve only to compare states. Where a molecule has no bound empty level, its LUMO is a state of its box. The dipole is the whole cell's, and is positive where its positive end is on top.", "in_order": [{"state": "the surface before the step", "is": "a minimum", "energy_eV": 0.0, "lengths_Å": {"Si46–F75": 3.23, "Si72–F75": 1.61, "Si72–Si46": 2.34}, "stiff_vibrations_per_cm": [2206, 2215], "bonded_neighbours_Å": {"Si46": "Si72 2.34, Si45 2.35, Si37 2.35, Si43 2.35", "Si72": "H74 1.48, H73 1.48, F75 1.61, Si46 2.34", "F75": "Si72 1.61"}, "loewdin_charges_e": {"Si46": -0.03, "Si72": 0.94, "F75": -0.49, "mean of all atoms": 0.04}, "gap_eV": {"r²SCAN+rVV10": 1.42, "HSE06-D3(BJ)": 1.85}, "band_edges_from_the_vacuum_eV": {"r²SCAN+rVV10": {"highest_filled": -5.16, "lowest_empty": -3.74}, "HSE06-D3(BJ)": {"highest_filled": -5.41, "lowest_empty": -3.56}}, "dipole_e_Å": -0.07}, {"state": "the path's start", "is": "a minimum", "energy_eV": 0.0, "lengths_Å": {"Si46–F75": 3.23, "Si72–F75": 1.61, "Si72–Si46": 2.34}}, {"state": "the saddle", "is": "a saddle", "energy_eV": 2.56, "lengths_Å": {"Si46–F75": 1.78, "Si72–F75": 1.9, "Si72–Si46": 2.81}, "angles_deg": {"Si72–F75–Si46": 99, "Si72–Si46–F75": 42}, "imaginary_wavenumber_per_cm": 145, "stiff_vibrations_per_cm": [2086, 2104], "bonded_neighbours_Å": {"Si46": "F75 1.78, Si45 2.34, Si37 2.34, Si43 2.34", "Si72": "H73 1.51, H74 1.51, F75 1.90", "F75": "Si46 1.78, Si72 1.90"}, "loewdin_charges_e": {"Si46": 0.49, "Si72": 0.35, "F75": -0.42, "mean of all atoms": 0.04}, "gap_eV": {"r²SCAN+rVV10": 1.39, "HSE06-D3(BJ)": 1.82}, "dipole_e_Å": -0.1}, {"state": "intermediate 1", "is": "a minimum", "energy_eV": 2.51, "lengths_Å": {"Si46–F75": 1.72, "Si72–F75": 1.97, "Si72–Si46": 3.1}}, {"state": "the path's end", "is": "no minimum, but the point to which the atoms were dragged", "energy_eV": 2.95, "lengths_Å": {"Si46–F75": 1.63, "Si72–F75": 3.44, "Si72–Si46": 4.95}}, {"state": "the surface after the step", "is": "a minimum", "lengths_Å": {"Si46–F75": 1.62}, "bonded_neighbours_Å": {"Si46": "F75 1.62, Si37 2.35, Si45 2.35, Si43 2.35", "F75": "Si46 1.62"}, "loewdin_charges_e": {"Si46": 0.71, "F75": -0.48, "mean of all atoms": 0.04}, "gap_eV": {"r²SCAN+rVV10": 1.41, "HSE06-D3(BJ)": 1.84}, "band_edges_from_the_vacuum_eV": {"r²SCAN+rVV10": {"highest_filled": -5.24, "lowest_empty": -3.83}, "HSE06-D3(BJ)": {"highest_filled": -5.48, "lowest_empty": -3.65}}, "dipole_e_Å": -0.13}, {"state": "the leaving gas", "is": "a molecule of SiH₂", "stiff_vibrations_per_cm": [2041, 2047], "bonded_neighbours_Å": {"Si72": "H73 1.52, H74 1.52"}, "loewdin_charges_e": {"Si72": 0.29, "mean of all atoms": 0.05}, "homo_lumo_gap_eV": {"r²SCAN+rVV10": 2.58, "HSE06-D3(BJ)": 3.01}}]}, "structures": {"about": "Positions in Å of the reacting groups and the atoms that hold them, with the vacuum along +z. The minima and saddles are r²SCAN+rVV10's. The slab is periodic in its plane, so two bonded atoms may be printed a cell apart.", "the path's start": "Si37 5.77 5.55 13.77; Si43 1.92 5.55 13.77; Si45 3.84 2.21 13.77; Si46 3.84 4.44 14.52; Si72 3.85 4.42 16.86; H73 2.62 3.78 17.41; H74 5.04 3.73 17.40; F75 3.88 5.94 17.39", "the saddle": "Si37 5.79 5.57 13.75; Si43 1.90 5.57 13.75; Si45 3.85 2.25 13.85; Si46 3.85 4.50 14.48; Si72 3.84 3.43 17.08; H73 2.70 3.78 17.99; H74 4.99 3.77 17.99; F75 3.85 5.09 16.16", "the surface after the step": "Si37 5.77 5.55 13.76; Si43 1.92 5.55 13.77; Si45 3.84 2.21 13.77; Si46 3.85 4.44 14.51; F75 3.85 4.44 16.13"}, "notes_on_the_results": {"doubts": ["The single point of the leaving gas has a force of 0.24 eV/Å, where the run that made its structure had 0.00."]}, "run_times": ["relaxations with the learned potential PET-MAD and D3(BJ) (75 atoms): 47 s on 8 vCPUs (Intel Xeon).", "r²SCAN+rVV10 relaxation, with the learned potential PET-MAD choosing the steps, 7 runs (72 to 75 atoms): 26 to 72 s each on 16 vCPUs (AMD EPYC, Intel Xeon).", "r²SCAN+rVV10 single point, with a search for lower electronic states, 11 runs (72 to 75 atoms): 46 to 248 s each on 16 vCPUs (AMD EPYC, Intel Xeon).", "search for the step's paths with the learned potential PET-MAD and D3(BJ) (75 atoms): 931 s on 16 vCPUs (AMD EPYC).", "starts for a second search with the learned potential PET-MAD and D3(BJ) (75 atoms): 112 s on 8 vCPUs (Intel Xeon).", "searches for saddles and their ends with a learned potential, and not DFT (75 atoms): 22 s on one shared H100.", "single points on a second search's paths with the learned potential PET-MAD and D3(BJ) (75 atoms): 31 s on 4 vCPUs (Intel Xeon).", "r²SCAN+rVV10 search for saddles and their ends in the DFT code, with the learned potential PET-MAD choosing the steps (75 atoms): 1,457 s on 16 vCPUs (Intel Xeon).", "search for the lowest product with the learned potential PET-MAD and D3(BJ) (75 atoms): 72 s on 16 vCPUs (AMD EPYC).", "first guesses at the step's saddles with the learned potential PET-MAD and D3(BJ) (75 atoms): 252 s on 16 vCPUs (AMD EPYC).", "relaxations with a learned potential, and not DFT (72 atoms): 8 s on one shared H100.", "checks of the proposed structures with the learned potential PET-MAD and D3(BJ) (75 atoms): 14 s on 8 vCPUs (Intel Xeon).", "r²SCAN+rVV10 relaxation of a molecule in the DFT code, with the learned potential PET-MAD choosing the steps (3 atoms): 21 s on 8 vCPUs (AMD EPYC).", "r²SCAN+rVV10 single point of a molecule in the DFT code, with a search for lower electronic states (3 atoms): 113 s on 8 vCPUs (AMD EPYC).", "rev-vdW-DF2 single point of a molecule in the DFT code, with a search for lower electronic states (3 atoms): 31 s on 8 vCPUs (AMD EPYC).", "RPBE single point of a molecule in the DFT code, with a search for lower electronic states (3 atoms): 18 s on 8 vCPUs (AMD EPYC).", "HSE06-D3(BJ) single point of a molecule in the DFT code, with a search for lower electronic states (3 atoms): 24 s on 8 vCPUs (AMD EPYC).", "ωB97M-V single point of a molecule in the DFT code, with a search for lower electronic states (3 atoms): 53 s on 8 vCPUs (AMD EPYC).", "rev-vdW-DF2 single point, with a search for lower electronic states (75 atoms): 47 s on 16 vCPUs (AMD EPYC).", "RPBE single point, with a search for lower electronic states (75 atoms): 59 s on 16 vCPUs (Intel Xeon).", "HSE06-D3(BJ) single point, with a search for lower electronic states (75 atoms): 13 s on one H200.", "ωB97M-V single point, with a search for lower electronic states (75 atoms): 38 s on one H200.", "rev-vdW-DF2 single points on 2 structures in the DFT code, with a search for lower electronic states (75 atoms): 116 s on 16 vCPUs (Intel Xeon).", "RPBE single points on 2 structures in the DFT code, with a search for lower electronic states (75 atoms): 54 s on 16 vCPUs (AMD EPYC).", "HSE06-D3(BJ) single points on 2 structures in the DFT code, with a search for lower electronic states (75 atoms): 26 s on one H200.", "ωB97M-V single points on 2 structures in the DFT code, with a search for lower electronic states (75 atoms): 73 s on one H200.", "r²SCAN+rVV10 force constants by finite differences in the DFT code, 3 runs (72 to 75 atoms): 167 to 620 s each on 16 vCPUs (AMD EPYC, Intel Xeon).", "r²SCAN+rVV10 force constants by finite differences in the DFT code (3 atoms): 57 s on 8 vCPUs (AMD EPYC).", "single points of a molecule or a capped cluster in HSE06-D3(BJ), ωB97M-V, r²SCAN+rVV10, in a triple-zeta basis, in the DFT code, 4 runs (3 to 17 atoms): 4 to 10 s each on 8 vCPUs (AMD EPYC).", "CCSD(T) of a molecule or a capped cluster in a triple-zeta basis, with MP2 in a quadruple-zeta one, in the DFT code, 2 runs (17 atoms): 41 to 62 s each on 16 vCPUs (AMD EPYC, Intel Xeon).", "CCSD(T) of a molecule or a capped cluster in a triple-zeta basis, with MP2 in a quadruple-zeta one, in the DFT code, 2 runs (3 to 14 atoms): 5 to 30 s each on 8 vCPUs (AMD EPYC)."]}